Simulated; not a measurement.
{"formula": "TbRh2B2C", "space_group": "I4/mmm", "property": "surface energy and work function", "of": {"face": "(1 0 1)", "termination": "half a plane of Tb, with Rh at 0.89 Å beneath it as cut"}, "method": {"name": "r²SCAN on a slab", "program": "our DFT code", "known_error": "In our r²SCAN tests, work functions were 0.2 eV too low on average and up to 0.7 (37 faces of 16 crystals), and five elements' mean surface energies within 21% of measurement; compounds' are untested."}, "notes": ["The surface stress is rough: in our test on one face of a metal, it went from 0.8 to 1.9 N/m with the mesh and the thickness.", "The cut leaves half of one plane on each side, and a face that ends in a whole plane can have very different values.", "The cut breaks 19.3 Tb–Rh (3.20 Å), 9.6 Rh–B (2.18 Å), 9.6 Rh–Rh (2.67 Å), 9.6 Tb–C (2.67 Å) and 9.6 Tb–Tb (3.78 Å) bonds per nm², besides 24.1 Tb–B (3.06 to 3.66 Å) contacts, for the two new faces together.", "The slab is bare and stoichiometric. A learned potential (PET-OMat) chose its cut and starting positions, from which r²SCAN relaxed it. A reconstruction may have been missed, and no other thickness was tried.", "The remaining notes are on the crystal's structure and ground state.", "Tb is calculated as trivalent, with its 4f electrons held in the core, so their moment and levels are left out. Its PAW file is pslibrary's, regenerated with an added f projector that was set by agreement with VASP."], "values": {"surface_energy_J_per_m2": 2.06, "work_function_eV": 3.22, "tensile_surface_stress_averaged_over_directions_N_per_m": 1.7, "outer_atoms_move_out_from_slab_middle_A": {"Tb": -0.42}}, "structure": {"cell": {"a": 3.776, "c": 10.315}, "sites": [["Tb", "2a", 0, 0, 0], ["Rh", "4d", 0, 0.5, 0.25], ["B", "4e", 0, 0, 0.3553], ["C", "2b", 0, 0, 0.5]], "relaxed_in": "r²SCAN", "starting_structure": "a calculated one from the Materials Project", "slab": {"atoms": 48, "thickness_A": 14.2, "surface_cell": {"a": 5.81, "b": 7.55, "gamma": 71.0}}}, "ground_state": {"method": "r²SCAN", "program": "our DFT code", "energy_above_hull_meV_per_atom": 0, "magnetic_order_without_4f_moments": "none"}, "notes_on_the_results": {"notes": ["Another cut of this face gives 2.2 J/m², as the mean of its two sides."]}, "run_times": {"this_property": ["The learned potential PET-OMat, first guess at the structure, which DFT may not use (6 atoms): 9 s on 4 vCPUs (Intel Xeon).", "The learned potential PET-OMat, screening and relaxations of candidate slabs, 3 runs (at most 112 atoms): from 45 s (1 face) to 3.4 min (12 faces) on 16 vCPUs, summing to 5.2 min.", "Our DFT code, r²SCAN relaxation in a fixed cell, 4 runs (cell with vacuum): from 17 s (18 atoms, 100 k-points, 5 steps) to 93 s (48 atoms, 35 k-points, 6 steps) on 16 vCPUs, summing to 3.6 min.", "Our DFT code, r²SCAN single point, 5 runs: from 30 s (18 atoms, 225 k-points, cell with vacuum) to 69 s (48 atoms, 80 k-points, cell with vacuum) on 16 vCPUs, summing to 3.6 min.", "Our DFT code, r²SCAN single point, 3 runs (6 atoms): from 34 s (2,925 k-points) to 78 s (3,080 k-points) on 4 vCPUs, summing to 2.7 min.", "Together these used 3.5 vCPU-hours.", "These runs were for 4 cuts of its faces together."]}}